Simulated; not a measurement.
{"formula": "Cu2PuCl8", "space_group": "P-1", "property": "magnetic ground state among collinear orders", "method": {"name": "r²SCAN+U+rVV10 (U = 3 eV on Cu)", "program": "dft", "known_error": "It can choose the wrong order, or give one to a crystal that really has none, and on three antiferromagnets of divalent Cu in our tests, r²SCAN with a U made the strongest coupling 1.3 to 1.9 times the measured one."}, "notes": ["The moments are spins alone, and a site's is that within a sphere whose radius is about 0.4 of its atom's shortest bond.", "A label such as Cl2 counts that element's sites, in the structure's order.", "The values with spin–orbit coupling rest on a further run, with no atom moved and the spins started along c. All the others leave it out. A small change in an actinide's spin doesn't show that the coupling matters little.", "A partly filled 5f shell has several states in r²SCAN, and a calculation can end in one that is up to 0.1 eV per atom above the lowest, with another gap and another ranking of the magnetic orders. An order of the 5f electrons can distort a crystal far more here than it really does: in our tests it strained a cubic one by 3.5%.", "The moments on plutonium are the spins alone, without the orbital moment, which opposes the spin and is usually as large or larger. The real moments on plutonium, and their order, may be quite different, or they may vanish.", "r²SCAN puts the filled 5f levels of plutonium too high and the empty ones too low, so the real gap may be much wider than r²SCAN's, as it was by 1.5 to 2 eV in our tests of three dioxides."], "caution": "Some of these results are doubtful; see the notes after them.", "structure": {"cell": {"a": 6.135, "b": 6.227, "c": 7.38, "alpha": 99.91, "beta": 94.74, "gamma": 99.99}, "sites": [["Cu", "2i", 0.2768, 0.4804, 0.3546], ["Pu", "1a", 0, 0, 0], ["Cl", "2i", 0.0757, 0.7417, 0.6956], ["Cl", "2i", 0.1364, 0.7429, 0.2088], ["Cl", "2i", 0.383, 0.2527, 0.0576], ["Cl", "2i", 0.3961, 0.2807, 0.5594]], "relaxed_in": "r²SCAN+U+rVV10 (U = 3 eV on Cu)", "starting_structure": "a calculated one from the Alexandria database"}, "values": {"magnetic_order": "ferrimagnetic", "kind_of_order_is_decided_in_this_method": true, "net_moment_μB_per_formula_unit": 2.0, "magnetisation_T": 0.086, "site_moments_μB": {"Cu": -0.57, "Pu": 3.8, "Cl2": -0.07, "Cl4": -0.21, "Cl1": -0.08, "Cl3": -0.03}, "with_spin_orbit": {"sizes_of_spin_moments_μB": {"Cu": 0.57, "Pu": 3.61, "Cl": {"from": 0.02, "to": 0.2}}, "net_spin_moment_μB_per_formula_unit": 1.86}, "without_it_on_the_same_k_points": {"sizes_of_spin_moments_μB": {"Cu": 0.57, "Pu": 3.8, "Cl": {"from": 0.03, "to": 0.21}}, "net_spin_moment_μB_per_formula_unit": 2.0}, "list_of_orders_from_another_structure_or_filling": [{"order": "the ground state's order (spins opposed in none of the Cu–Cu pairs at 3.34 Å, all of the Cu–Pu pairs at 3.59 Å, all at 4.87 Å and none of the Cu–Cu pairs at 5.17 Å)", "energy_meV_per_magnetic_atom": -3.6}, {"order": "parallel spins", "energy_meV_per_magnetic_atom": 0}, {"order": "spins opposed in none of the Cu–Cu pairs at 3.34 Å, none of the Cu–Pu pairs at 3.59 Å, none at 4.87 Å and all of the Cu–Cu pairs at 5.17 Å", "energy_meV_per_magnetic_atom": 0.2}]}, "ground_state": {"method": "r²SCAN+U+rVV10", "program": "dft", "energy_above_hull_meV_per_atom": 66}, "notes_on_the_results": {"notes": ["By their coarse meshes of k-points, the list's energies can be several meV off.", "The runs in the list of orders had another structure, spin state or filling of the orbitals than the ground state, so their energies don't measure the coupling of its spins.", "The crystal's relaxation moved far from the starting structure.", "The crystal's relaxation began in space group C2/m with 11 atoms in the primitive cell, and didn't keep that symmetry.", "Spins are parallel out to 3.28 Å, and opposed in all of the Cu–Pu pairs at 3.67 Å and in none of the Cu–Cu pairs at 4.18 Å. The pairs that Cl bridges at over 140° are Cu–Cl–Pu at 4.93 Å (171°), all opposed.", "This is the lowest state found from 18 collinear starts. The list's distances and energies, per Cu or Pu atom, are from rougher runs with fewer k-points, on one structure from earlier in the search, far from the final one. With the two compared states relaxed and with the full k-points, this state lies 7.4 meV per Cu or Pu atom below parallel spins. The list leaves out further states, from +12.4 up.", "Parallel spins gain 371 meV per Cu or Pu atom by a distortion that changes the crystal's symmetry, to which an opposed start led. Much of that gain may come from another filling of the f orbitals, and not from the atoms' moves. No other order was obtained there.", "The electrons with a U may settle in several states, and this is the lowest that a search found in this cell. The orbitals with a U have less symmetry than the starting structure, and the atoms were free to follow."]}}